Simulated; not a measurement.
{"formula": "Sm9Ga4", "space_group": "I4/m", "property": "optical response and colour of a metal", "method": {"name": "r²SCAN", "program": "our DFT code", "known_error": "In our tests on 21 metals, its reflectance near 633 nm missed the measured one by 4 percentage points in the median, but by 19 to 28 in copper, TiN and AuAl₂, and in an earlier test by 38 in VN."}, "notes": ["The spectrum is that of independent particles, without local fields or spin–orbit coupling. The free electrons' damping isn't calculated, but taken as 0.1 eV. The transitions between bands are smeared by 0.1 eV, and their lifetimes, which would smooth peaks and dips, are left out.", "A reflectance is a flat surface's at normal incidence, and the colour is that of its mirror reflection in daylight. They and ε are means over polarisations. The film is free-standing and has that mean ε, and the sunlight is AM1.5G. The sphere is far smaller than the wavelength, and a value for a range is a mean over photon energy.", "The 4f electrons of Sm are held in the core, so every transition from or to them is missing.", "The lowest plasmon is taken as the first energy at which ε₁ rises through zero with an ε₂ under 2, or under 5 if that zero is sharp. The strongest peak of energy loss can lie far higher. Over 8 eV ε₁ often grazes zero, so the plasmon can be many eV wide, and another zero could have counted. Its energy hasn't been tested against measurement.", "The remaining notes are on the crystal's structure and ground state.", "Sm is calculated as trivalent, with its 4f electrons held in the core, so their moment and levels are left out. Its PAW file is pslibrary's, regenerated with an added f projector that was set by agreement with VASP."], "structure": {"cell": {"a": 11.911, "c": 5.097}, "sites": [["Sm", "2a", 0, 0, 0], ["Sm", "8h", 0.093, 0.373, 0], ["Sm", "8h", 0.3158, 0.6127, 0], ["Ga", "8h", 0.1134, 0.7689, 0]], "relaxed_in": "r²SCAN", "starting_structure": "a measured one from the Crystallography Open Database"}, "values": {"unscreened_plasma_energy_of_free_electrons_eV": 1.87, "least_unscreened_plasma_energy_over_polarisations_eV": 1.51, "polarisation_of_plasmon_and_onset": "across c", "lowest_plasmon_eV": 13.0, "interband_onset_eV": null, "reflectance_percent": {"450 nm": 53, "550 nm": 54, "633 nm": 56, "650 nm": 56}, "permittivity_at_633_nm": {"ε1": -0.74, "ε2": 22}, "interband_ε2": {"0.5 eV": 61, "0.75 eV": 32, "1 eV": 30, "1.25 eV": 27, "1.5 eV": 29, "2 eV": 22, "3 eV": 14, "5 eV": 5.4}, "plasmonic_quality_−ε1/ε2_at_633_nm": 0.03, "colour_CIELAB": {"L*": 79, "a*": 1, "b*": 2, "C*": 2}, "sunlight_absorbed_by_an_opaque_piece_percent": 44, "daylight_through_a_10_nm_film_percent": 23, "width_of_hyperbolic_range_eV": 0.0, "absorption_of_a_small_sphere_in_water_um2_per_um3": {"400 to 700 nm": 15, "700 to 1350 nm": 4.7}, "mean_interband_ε2_from_800_to_2500_nm": 33}, "ground_state": {"method": "r²SCAN", "program": "our DFT code", "energy_above_hull_meV_per_atom": 2, "magnetic_order_without_4f_moments": "none"}, "notes_on_the_results": {"notes": ["The free electrons' plasma energy is 1.87 eV (2.0 across c and 1.5 along c). The plasmon is given for light polarised across c, where the crystal conducts best. That polarisation's ε₁ first rises through zero at 0.10 eV, but with an ε₂ of 328 that is too damped to count as a plasmon. The lowest zero that is sharp, or has little loss, is the plasmon at 13.00 eV.", "For light polarised across c, the ε₂ of the transitions between bands is already over 1 at 0.3 eV, the lowest energy that is looked at, so no onset is given. A clear window, in which it stays under 1 just above the plasmon, is looked for only where the plasmon lies under 5 eV.", "The absorption of a small sphere of it in water has no strong, clear peak between 0.5 and 5 eV, but rises to 96 μm² per μm³ by 5 eV. The sphere's plasmon needs ε₁ near −3.5 and a small ε₂.", "From 2.06 eV to 2.66 eV, ε₁ is negative for one polarisation and positive for another, and that is the widest of several such stretches. But to count as hyperbolic it has to be larger in size than ε₂ in both, and no such range is 0.05 eV wide. Within that stretch it comes nearest at 2.44 eV, where ε is −3.2 + 17i across c and 2.0 + 17i along c."]}, "run_times": {"this_property": ["Our DFT code, r²SCAN single point with independent-particle optics (13 atoms, 160 k-points, 144 empty bands): 29 min on 4 vCPUs (AMD EPYC)."]}}